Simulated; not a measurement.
{"step": "CCHCO* → CHC* + CO*", "face": "Ni(111)", "about": "Part of a network of reactions for the thermal atomic layer deposition of Ni on itself. The slab was cut from the crystal at rev-vdW-DF2's lattice (a = 3.497 Å), and is 6.1 Å thick, with its lowest 50% of atoms held. It's a magnet in rev-vdW-DF2, with up to 0.7 μB on an atom, and the learned potentials that proposed its structures take no spin. In rev-vdW-DF2's tests of this slab with Cl, CO and an adatom, a finer k-mesh than the energies' moved an energy of adsorption by up to 0.01 eV (0.8%), a wider cell (where the site was the same) by 0.007 eV (0.4%), and more held layers by 0.01 eV (0.6%), where the percentages are of those energies' mean size. r²SCAN+rVV10 makes the clean slab a stronger magnet than rev-vdW-DF2 does (0.81 μB an atom against 0.65), and can stand apart on it: counted from CH₄ and H₂, it puts a C atom 0.48 eV higher, against at most 0.13 on the pure metals without spin.", "method": "Plane-wave PAW DFT in our DFT code. rev-vdW-DF2 made the structures and vibrations, from starts that learned potentials proposed, and r²SCAN+rVV10, optB88-vdW and RPBE are single points on those structures. optB88-vdW is close kin to rev-vdW-DF2, so their agreement shows little, and RPBE has no dispersion, so it binds large fragments too weakly. A star marks what is adsorbed. Each fragment is alone in its cell on a clean face, where a film that grows is crowded and rough. Energies are electronic, with no zero-point energy unless they say so. The slab is Ni64, with its lowest 32 atoms held, in a cell of 0.85 nm² by 22.5 Å, with a dipole correction. Its k-mesh is 2×2 shifted for structures and 3×3 shifted for energies, which are extrapolated from a Gaussian smearing of 0.2 eV. Each energy had a search for lower electronic states. rev-vdW-DF2's also tested for a magnet, and the other methods have spin only where it found one. Wavenumbers are with the slab held still, so by the reduced mass the stretch of a bond to one of its atoms is too low, by up to about half where that atom is much the lighter. Reactants and products are each at their lowest found, and apart, from runs that aren't among those timed here. Atoms count as bonded within 1.22 times the sum of their covalent radii plus 0.1 Å, and hollows of different stacking aren't told apart.", "search": "The learned potential PET-MAD began 18 scans and 40 guesses with the bonds half made, and refined the lowest, which it also tried at 24 other places. Another learned potential climbed from 32 copies of the lowest tops. DFT tried 3 of the lowest paths, and a lower one may exist. Moves between sites and conformers are taken to be faster than the step. One calculator jumped between all these structures, which is the likely cause of any warning on its trajectory's energy.", "known_errors": ["Against 15 barriers of small molecules on Ru, Rh, Ir and NiAl, derived from measurements (three are those of functionals that match molecular beams, one of them RPBE), the mean absolute error was 0.41 eV (46% of the mean size) in rev-vdW-DF2, 0.50 (55%) in r²SCAN+rVV10, 0.35 (39%) in optB88-vdW and 0.16 (18%) in RPBE. On average rev-vdW-DF2 put the 7 from the gas 0.56 eV (77%) too low, the 5 splittings on the surface 0.29 eV (31%) too low and the 3 recombinations 0.28 eV (22%) too high. In rev-vdW-DF2, 29 differences between them of over 0.2 eV (0.87 on average) were 58% off, and 86% had the right sign. So rev-vdW-DF2 missed our pass mark (0.2 eV and 25%, with differences under 50% off and 85% right in sign). RPBE met it. Trends between faces are barely tested. No measured case had a halogen, a precursor or a large ligand, or was on Mo or a silicide.", "A random 162 steps were searched again on PET-MAD alone, about three times as hard and from another seed. In rev-vdW-DF2 its top was over 0.1 eV lower (about 14% of a typical barrier) in 24, and that much higher in 11. Only 10 of the lower ones were converged saddles that lead to the products, and those were at most 0.5 eV lower.", "As a test of the program alone, VASP made r²SCAN+rVV10 single points on the same structures for 1099 steps of smaller fragments without spin. Its barriers differed from our DFT code's by a mean 0.004 eV (0.6% of their mean size), and by at most 0.03."], "outcome": "The top is a saddle that was converged on DFT's forces, with a negative curvature along its mode. DFT relaxations from its two sides gave the structures before and after it. Those could stop at 0.05 eV/Å, so either may be a shelf and no true minimum.", "top_above_the_reactants_eV": {"rev-vdW-DF2": 0.47, "r²SCAN+rVV10": 0.58, "optB88-vdW": 0.5, "RPBE": 0.38, "range": "0.20 eV, 41% of their mean size (0.11 eV without RPBE)"}, "reaction_energy_eV": {"rev-vdW-DF2": -0.96, "r²SCAN+rVV10": -0.86, "optB88-vdW": -0.93, "RPBE": -1.04, "range": "0.18 eV, 19% of their mean size (0.10 eV without RPBE)", "signs": "agree"}, "rates": {"about": "By transition-state theory, at kT/h over the highest in free energy of the top and the two sides, with no tunnelling, diffusion or count of equivalent paths. Where two fragments meet, a constant is per site, and is to be multiplied by both coverages. The adsorbate's atoms vibrate harmonically on a rigid slab, with imaginary modes and those under 50 cm⁻¹ raised to that, which understates the entropy of what is loosely bound.", "°C": [200, 300, 400], "forward": {"rev-vdW-DF2_zero_point_change_to_the_top_eV": -0.07, "rev-vdW-DF2_prefactor_over_the_top_at_300_°C_per_s": "3.0e+13", "log10_rate_constant_per_s": {"rev-vdW-DF2": [9.1, 10.0, 10.6], "r²SCAN+rVV10": [8.0, 9.0, 9.8], "optB88-vdW": [8.8, 9.7, 10.3], "RPBE": [10.1, 10.8, 11.2], "range": [2.1, 1.8, 1.4], "range_without_RPBE": [1.1, 1.0, 0.8]}}, "backward": {"rev-vdW-DF2_zero_point_change_to_the_top_eV": 0.0, "rev-vdW-DF2_prefactor_over_the_top_at_300_°C_per_s": "6.2e+12", "log10_rate_constant_per_s": {"rev-vdW-DF2": [-2.4, 0.3, 2.1], "r²SCAN+rVV10": [-2.5, 0.2, 2.1], "optB88-vdW": [-2.4, 0.2, 2.1], "RPBE": [-2.3, 0.3, 2.2], "range": [0.2, 0.1, 0.1], "range_without_RPBE": [0.1, 0.1, 0.0]}}}, "in_rev-vdW-DF2": {"apart": {"CCHCO*": "C to 3 Ni (×2); C to 1 Ni; O to 1 Ni", "CHC*": "C to 3 Ni (×2)", "CO*": "C to 3 Ni"}, "along_the_path": {"before": {"eV_against_the_top_on_the_structures_mesh": -0.16, "parting_C2–C4_Å": 1.48, "bonded": "C to 3 Ni (×2); C to 1 Ni; O to 1 Ni"}, "top": {"eV_against_the_top_on_the_structures_mesh": 0.0, "parting_C2–C4_Å": 1.74, "bonded": "C to 3 Ni; C to 2 Ni (×2)"}, "after": {"eV_against_the_top_on_the_structures_mesh": -1.32, "parting_C2–C4_Å": 2.92, "bonded": "C to 3 Ni (×3)"}}, "at_the_top": {"bonds_to_the_slab_Å": {"C1–Ni(s)": [1.83, 1.88, 1.88], "C2–Ni(s)": [2.1, 2.16], "C4–Ni(s)": [1.88, 2.05]}, "own_bonds_Å": {"C1–C2": 1.39, "C2–H3": 1.1, "C2–C4": 1.74, "C4–O5": 1.2}, "bader_charge_e": -0.84, "bader_charges_e": {"C1": -0.44, "C2": -0.19, "H3": 0.11, "C4": 0.71, "O5": -1.04}, "work_function_eV": {"clean": 5.33, "with_it": 5.42}, "d_band_centre_of_the_bonded_atoms_when_clean_eV": -1.46, "moment_of_the_cell_μB": {"clean": 41.45, "with_it": 39.25}, "largest_move_of_a_slab_atom_Å": 0.17, "wavenumbers_cm-1": "386i 90 144 250 274 310 410 475 482 507 779 1054 1246 1666 3032", "structure_Å": "C1 0.00 0.00 1.17; C2 -0.96 -0.85 1.72; H3 -0.88 -1.41 2.66; C4 -2.58 -0.24 1.61; O5 -3.12 0.05 2.65; Ni(s) 1.35 0.74 0.16; Ni(s) 0.10 -1.50 0.03; Ni(s) -1.11 0.91 -0.04; Ni(s) -2.35 -1.42 0.17; Ni(s) -3.55 0.73 0.09"}}, "run_times": ["a search for a fragment's poses with the learned potential PET-MAD (69 atoms): 592 s on 16 vCPUs (Intel Xeon).", "a search for a step's saddles with the learned potential PET-MAD (69 atoms): 1,772 s on 16 vCPUs (Intel Xeon).", "rev-vdW-DF2 search for a saddle and its ends in our DFT code, with the learned potential PET-MAD choosing the steps, 2 runs (69 atoms): 1,947 to 2,218 s each on 16 vCPUs (AMD EPYC, Intel Xeon).", "rev-vdW-DF2 relaxation of a slab in our DFT code (64 atoms): 78 s on 16 vCPUs (AMD EPYC).", "rev-vdW-DF2 single point on a slab in our DFT code, with a search for lower electronic states, 3 runs (64 to 69 atoms): 145 to 172 s each on 16 vCPUs (AMD EPYC, Intel Xeon).", "r²SCAN+rVV10 single point on a slab in our DFT code, with a search for lower electronic states, 2 runs (64 to 69 atoms): 523 to 550 s each on 16 vCPUs (Intel Xeon).", "optB88-vdW single point on a slab in our DFT code, with a search for lower electronic states, 2 runs (64 to 69 atoms): 158 to 242 s each on 16 vCPUs (AMD EPYC).", "RPBE single point on a slab in our DFT code, with a search for lower electronic states, 2 runs (64 to 69 atoms): 226 to 316 s each on 16 vCPUs (Intel Xeon).", "searches for saddles and their ends with a learned potential, and not DFT (69 atoms): 21 s on one shared H100.", "rev-vdW-DF2 force constants of an adsorbate by finite differences in our DFT code (69 atoms): 606 s on 16 vCPUs (AMD EPYC)."]}